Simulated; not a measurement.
{"film": "amorphous In–Zn oxide (In:Zn = 1:5)", "defect": "an oxygen vacancy", "method": "Plane-wave PAW DFT in VASP 6.6.1, with the potentials In_d, Ga_d_GW, Zn, O and H, at 450 eV, in a periodic amorphous cell of about 72 metal atoms, made self-consistent at the one k-point (¼, ¼, ¼). Each run begins with a rough one in PBEsol, which in a charged cell gives a BRMIX warning, as it starts from neutral atoms. Every run is a single point at a structure that r²SCAN relaxed in our DFT code, in a cell that a learned potential had quenched. A defect's structure is a minimum from a search about one site. It needn't be the lowest there, nor its charge the stable one. The cell has one defect for about 100 O, and a uniform background cancels any charge. Its O are matched to the perfect film's by the least movement, which also names any vacant site, and a distance from the defect is from the nearest of that site and its H. The O K edge is the absorption of X-rays by one O's 1s electron, in the dipole approximation, as the mean of three polarisations. The cell is made self-consistent, without spin, with a whole 1s electron or half of one taken from that O and from the cell, in the meta-GGA r²SCAN or LAK. With that density held, the empty levels are found at four special k-points. A line's energy is its level, plus the cost in total energy of the whole hole in the same functional, plus one constant for each method, which puts crystalline ZnO's highest peak at 537.6 eV, the median of seven published spectra, which span 1.1 eV. Lines are Gaussians, 1 eV wide at half height, and there are no vibrations or excitations of a second electron. Everything is for 528 to 548 eV. The edge is where the cross-section first reaches 0.25 Mb, the mean energy is weighted by it, and a peak is a maximum that stands out by 3% of the highest. An initial-state shift is the depth of r²SCAN's 1s level with no hole, less the mean in the perfect cell. For that, the levels of the half of the atoms that lie furthest from the defect are aligned with the perfect cell's. The O is the hydroxyl's, or at a vacancy the one within 4 Å whose level the vacancy changes most, up or down. It's compared with the O at the same site of the perfect film. A film's spectrum would be the mean over all its O. In, Ga and Zn count as bonded to O within 2.65, 2.35 and 2.5 Å, and to H within 2.45, 2.2 and 2.25, and H to O within 1.3.", "film's_making": "The film is modelled by 6 cubic, periodic and stoichiometric cells of 150 atoms, with no surface and no hydrogen of their own. A learned potential cooled each from a melt, at 30 K/ps from 1,900 to 700 K, at no pressure. Most compositions were cooled more slowly, but those like this one then tend to crystallise. 2 more of this film's cells were dropped for beginning to crystallise. r²SCAN relaxed the cells to zero pressure, though a cube keeps a shear stress of about 1 GPa, and aged them: it put a vacancy (neutral, and +2) or a proton at each O, or a hydride beside each metal atom, relaxed, undid that and relaxed again, and kept any form that was over 0.04 eV lower with no O–O or metal–metal bond. A wider search can still find lower ones. A sputtered or ALD film isn't made so, and its structure may differ.", "known_errors": "At three sites in r²SCAN with a whole hole, a 3×3×3 mesh in place of the four k-points changed the cross-section by 1% on average, and moved the edge and peaks by at most 0.1 eV, though a faint peak can come or go. No larger cell was tried, and no second code has repeated a spectrum.", "lab_check": "Six measured peaks of crystalline β-Ga₂O₃, In₂O₃ and Mg(OH)₂ were compared with our nearest ones. On the scale that we had fixed beforehand, from the highest peaks of ZnO and MgO, r²SCAN's with a whole hole were 1.0 eV off on average, or 30% of the peaks' spacing, which misses our bar of 15%. That matched different peaks of MgO, so after seeing the spectra we set the scale here on ZnO alone. On it the miss is 0.5 eV (15%) with a whole hole in either functional, which is no fresh test. Half a hole does as well on the oxides, but gives no separate first peak in the hydroxide. The heights weren't checked, and we found no measured spectrum of a film like these or of a defect.", "series": "O K edges: oxygen vacancies in amorphous In–Zn oxide (In:Zn = 1:5)", "cell": {"name": "cell 6, site 103", "atoms_with_no_defect": "In12 Zn60 O78", "side_Å": 12.22, "film's_density_g/cm³": 5.92}, "charge": "0", "metals_about_the_vacant_site_in_the_perfect_film": "InZn3", "atoms_within_4_Å_of_the_defect_or_described_below,_by_their_numbers_in_this_cell,_xyz_in_Å": "the vacant site: 0.00 0.00 0.00; Zn 68: -0.82 1.38 -0.47; Zn 12: -1.01 -1.59 0.31; Zn 56: 0.14 -0.56 -1.91; O 120: -1.57 0.63 1.54; In 11: 0.22 0.76 2.44; O 91: 0.17 -2.39 1.63; O 110: 1.45 -2.07 -1.66; Zn 20: 2.42 1.51 -1.08; O 136: 0.90 2.44 -1.60; O 141: 2.19 0.09 2.27; O 102: -2.70 1.23 -1.12; Zn 13: 1.56 -2.76 0.18; O 139: -0.96 3.15 0.37; O 115: -1.63 -1.23 -2.66; Zn 45: -3.03 -0.68 -1.32; O 83: -2.95 -1.57 0.45; Zn 71: 3.41 -0.48 0.84; O 135: 3.50 0.02 -1.06; Zn 14: 1.53 -1.80 2.91; Zn 23: -3.02 -0.61 2.14; O 121: 0.56 0.21 -3.71; Zn 62: -2.08 2.66 1.87; O 109: -1.56 -3.57 -0.42; O 114: 0.66 2.72 2.84", "about_this_form": ["In r²SCAN this form's highest filled level lies over the conduction edge or within 0.3 eV of it, so in a larger cell the band may take its electrons."], "O": "atom 120", "is": "the most changed O within 4 Å", "neighbours_(and_how_many_O_each_metal_has)": "In at 2.01 Å (4 O), Zn at 2.01 Å (4 O), Zn at 2.12 Å (4 O), Zn at 2.27 Å (4 O)", "from_the_defect_Å": 2.29, "in_the_perfect_film": "Zn at 1.91 Å (4 O), Zn at 1.93 Å (4 O), In at 2.02 Å (5 O)", "moved_from_there_Å": 0.82, "initial-state_shift_in_r²SCAN_eV": -0.01, "of_which_the_change_from_the_perfect_film_eV": 0.6, "absorption_in_the_perfect_film": {"cross-section_in_Mb_at_every_0.5_eV_from_528_eV": {"r²SCAN, whole hole": "0.00 0.00 0.00 0.01 0.03 0.09 0.18 0.30 0.47 0.62 0.66 0.71 0.75 0.71 0.67 0.61 0.53 0.55 0.70 0.76 0.68 0.65 0.68 0.66 0.62 0.60 0.60 0.54 0.44 0.41 0.39 0.38 0.37 0.35 0.38 0.40 0.41 0.42 0.42 0.42 0.39", "r²SCAN, half a hole": "0.00 0.00 0.01 0.03 0.08 0.15 0.24 0.38 0.54 0.60 0.67 0.77 0.78 0.78 0.75 0.65 0.59 0.66 0.77 0.78 0.76 0.79 0.79 0.79 0.80 0.82 0.75 0.62 0.56 0.52 0.48 0.45 0.43 0.43 0.45 0.46 0.48 0.48 0.48 0.46 0.43", "LAK, whole hole": "0.00 0.00 0.00 0.01 0.04 0.10 0.18 0.30 0.48 0.62 0.66 0.71 0.73 0.69 0.65 0.58 0.50 0.53 0.68 0.74 0.65 0.62 0.65 0.64 0.60 0.59 0.58 0.52 0.43 0.39 0.37 0.36 0.35 0.34 0.37 0.40 0.41 0.42 0.42 0.41 0.39"}, "peaks_in_eV_(and_Mb)": {"r²SCAN, whole hole": "533.9 (0.75), 537.4 (0.77), 539.1 (0.68), 546.5 (0.42)", "r²SCAN, half a hole": "533.8 (0.79), 537.2 (0.79), 540.4 (0.82), 546.8 (0.49)", "LAK, whole hole": "533.8 (0.73), 537.4 (0.75), 539.2 (0.65), 546.5 (0.42)"}, "edge_eV": {"r²SCAN, whole hole": 531.33, "r²SCAN, half a hole": 531.04, "LAK, whole hole": 531.3}, "mean_energy_eV": {"r²SCAN, whole hole": 538.77, "r²SCAN, half a hole": 538.86, "LAK, whole hole": 538.73}}, "absorption_with_the_defect": {"cross-section_in_Mb_at_every_0.5_eV_from_528_eV": {"r²SCAN, whole hole": "0.00 0.00 0.00 0.00 0.05 0.20 0.43 0.50 0.46 0.43 0.48 0.71 0.89 0.89 0.84 0.79 0.69 0.65 0.67 0.66 0.55 0.49 0.53 0.58 0.63 0.67 0.65 0.56 0.46 0.41 0.34 0.28 0.27 0.27 0.28 0.29 0.31 0.34 0.36 0.39 0.43", "r²SCAN, half a hole": "0.00 0.00 0.01 0.05 0.15 0.32 0.52 0.58 0.54 0.46 0.60 0.84 0.94 0.95 0.92 0.85 0.81 0.83 0.87 0.76 0.63 0.61 0.65 0.71 0.77 0.82 0.78 0.68 0.59 0.50 0.40 0.36 0.34 0.32 0.32 0.34 0.36 0.38 0.42 0.46 0.47", "LAK, whole hole": "0.00 0.00 0.00 0.01 0.08 0.26 0.46 0.46 0.43 0.41 0.51 0.74 0.84 0.82 0.80 0.74 0.65 0.62 0.65 0.63 0.51 0.46 0.50 0.56 0.60 0.64 0.62 0.53 0.44 0.40 0.33 0.28 0.27 0.26 0.27 0.29 0.31 0.33 0.36 0.39 0.42"}, "peaks_in_eV_(and_Mb)": {"r²SCAN, whole hole": "531.4 (0.51), 534.2 (0.90), 537.2 (0.68), 540.6 (0.67)", "r²SCAN, half a hole": "531.5 (0.58), 534.2 (0.95), 536.9 (0.88), 540.6 (0.82)", "LAK, whole hole": "531.2 (0.48), 534.0 (0.84), 537.2 (0.65), 540.6 (0.64)"}, "edge_eV": {"r²SCAN, whole hole": 530.61, "r²SCAN, half a hole": 530.32, "LAK, whole hole": 530.47}, "mean_energy_eV": {"r²SCAN, whole hole": 538.23, "r²SCAN, half a hole": 538.21, "LAK, whole hole": 538.2}}, "change_from_the_perfect_film_eV": {"edge": {"r²SCAN, whole hole": -0.72, "r²SCAN, half a hole": -0.72, "LAK, whole hole": -0.83}, "mean energy": {"r²SCAN, whole hole": -0.54, "r²SCAN, half a hole": -0.65, "LAK, whole hole": -0.54}}, "run_times": ["r²SCAN ground state, with core levels and field gradients, in VASP, 2 runs (149 to 150 atoms): 405 to 516 s each on 16 vCPUs (AMD EPYC).", "r²SCAN single point with a core hole, and its absorption at that density, in VASP, 2 runs (149 to 150 atoms): 1,710 to 1,917 s each on 16 vCPUs (AMD EPYC).", "r²SCAN single point with half a core hole, and its absorption at that density, in VASP, 2 runs (149 to 150 atoms): 1,581 to 2,907 s each on 16 vCPUs (AMD EPYC).", "LAK single point with a core hole, and its absorption at that density, in VASP, 2 runs (149 to 150 atoms): 1,139 to 2,269 s each on 16 vCPUs (AMD EPYC, Intel Xeon).", "LAK ground state, with core levels and field gradients, in VASP, 2 runs (149 to 150 atoms): 316 to 394 s each on 16 vCPUs (AMD EPYC)."]}